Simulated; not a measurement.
{"formula": "C6O2F4", "space_group": "P2_1/c", "property": "band gap under pressure", "method": {"name": "r²SCAN+rVV10, from cells of slightly less and more volume with the shape and atoms relaxed, at 0 K", "program": "dft", "known_error": "In our tests of r²SCAN on nine mostly stiff crystals without moments, the gap's dE/d ln V was on average 1.0 eV from the measured one and its dE/dP 7 meV per GPa, though a soft crystal's error per GPa can be many times that."}, "notes": ["Its molecules, chains or layers are only weakly bound to one another, so the modulus, and any slope per GPa, is rough."], "caution": "Some of these results are doubtful; see the notes after them.", "values": {"gap_slope_with_pressure_meV_per_GPa": -61.8, "gap_slope_with_log_volume_eV": 0.92, "least_direct_gap_slope_with_log_volume_eV": 0.82, "hydrostatic_bulk_modulus_GPa": 14.9}, "structure": {"cell": {"a": 6.542, "b": 5.161, "c": 8.63, "beta": 109.07}, "sites": [["C", "4e", 0.0569, 0.2234, 0.1048], ["C", "4e", 0.1696, 0.6681, 0.494], ["C", "4e", 0.2228, 0.0386, 0.0931], ["O", "4e", 0.1041, 0.0833, 0.6901], ["F", "4e", 0.3139, 0.6664, 0.9768], ["F", "4e", 0.4237, 0.0916, 0.1819]], "relaxed_in": "r²SCAN+rVV10", "starting_structure": "a measured one from the Crystallography Open Database"}, "ground_state": {"method": "r²SCAN+rVV10", "program": "dft", "energy_above_hull_meV_per_atom": 407, "band_gap_eV": 1.79, "magnetic_order": "none"}, "notes_on_the_results": {"notes": ["With 2% less and more volume (steps of 0.02 in ln V), and the shape and atoms relaxed, the pressure changes by +0.33 and −0.27 GPa, which is a bulk modulus of 14.9 GPa. Each 1% of volume changes a by 0.44%, b by 0.24% and c by 0.36%, and the angles too.", "The r²SCAN+rVV10 gap changes by −19 meV when squeezed and by +18 meV when stretched, so dE/d ln V is 0.92 eV and dE/dP is −61.8 meV per GPa.", "The least direct gap changes by −17 meV when squeezed and by +16 meV when stretched, so its dE/d ln V is 0.82 eV and its dE/dP is −55.0 meV per GPa.", "A slope of under 1 eV in the volume is within the method's error, so even its sign is unsure.", "The remaining notes are on the crystal's structure and ground state.", "Its volume ends 6% smaller than in the measured structure from which it began. The calculation leaves out thermal and zero-point expansion.", "In our tests on crystals of molecules, so narrow a gap in r²SCAN+rVV10 was typically 25 to 40% narrower than HSE06's, which may itself be too narrow."]}, "run_times": {"this_property": ["r²SCAN+rVV10 relaxation in a fixed cell, 9 runs (24 atoms, 144 k-points): from 8 s (2 steps) to 30 s (6 steps) on 16 vCPUs, summing to 2.5 min.", "r²SCAN+rVV10 single point with band energies, 3 runs (24 atoms, 36 k-points, bands at 61 k-points): 8 to 13 s each on 16 vCPUs (Intel Xeon), summing to 30 s.", "Together these used 49 vCPU-minutes."]}}